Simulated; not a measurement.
{"film": "amorphous In–Zn oxide (In:Zn = 1:3)", "defect": "one added H", "method": "Plane-wave PAW DFT in VASP 6.6.1, with the potentials In_d, Ga_d_GW, Zn, O and H, at 450 eV, in a periodic amorphous cell of about 72 metal atoms, made self-consistent at the one k-point (¼, ¼, ¼). Each run begins with a rough one in PBEsol, which in a charged cell gives a BRMIX warning, as it starts from neutral atoms. Every run is a single point at a structure that r²SCAN relaxed in our DFT code, in a cell that a learned potential had quenched. A defect's structure is a minimum from a search about one site. It needn't be the lowest there, nor its charge the stable one. The cell has one defect for about 100 O, and a uniform background cancels any charge. Its O are matched to the perfect film's by the least movement, which also names any vacant site, and a distance from the defect is from the nearest of that site and its H. r²SCAN and LAK are meta-GGAs, and HSE06 is a screened hybrid. A shift is a core electron's binding energy, as XPS sees it, less its element's mean in the perfect cell. An initial-state shift has no hole, and is that of the depth of r²SCAN's 1s level, for the metals too. A shift with the hole comes from the cost in total energy of taking an electron from one atom's O 1s, In 3d, Ga 2p or Zn 2p shell and out of the cell, while the valence electrons relax, without spin, and the atoms and the other core electrons are held. That cost less the 1s level's depth is set against its mean over eight O, or two atoms of that metal, drawn at random from the perfect cell, and the difference is added to the initial-state shift. A defect's cell is aligned with the perfect one on the levels of the half of the atoms that lie furthest from the defect. The atoms described are any hydroxyl's O, the nearest metal to any H on metal and, where electrons are trapped, the nearby metal or pair of metals whose spheres gain most s electrons in r²SCAN. Beside an H, those must also match the metals that hold the electrons in our DFT code. If that leaves no O or no metal, the most changed one is added, which is that within 4 Å whose 1s level the defect moves most, up or down. In, Ga and Zn count as bonded to O within 2.65, 2.35 and 2.5 Å, and to H within 2.45, 2.2 and 2.25, and H to O within 1.3.", "film's_making": "The film is modelled by 7 cubic, periodic and stoichiometric cells of 153 atoms, with no surface and no hydrogen of their own. A learned potential cooled each from a melt, at 30 K/ps from 1,900 to 700 K, at no pressure. Most compositions were cooled more slowly, but those like this one then tend to crystallise. 3 more of this film's cells were dropped for beginning to crystallise. r²SCAN relaxed the cells to zero pressure, though a cube keeps a shear stress of about 1 GPa, and aged them: it put a vacancy (neutral, and +2) or a proton at each O, or a hydride beside each metal atom, relaxed, undid that and relaxed again, and kept any form that was over 0.04 eV lower with no O–O or metal–metal bond. A wider search can still find lower ones. A sputtered or ALD film isn't made so, and its structure may differ.", "known_errors": "An initial-state shift can have the wrong sign beside a defect: in our first 450 or so defects, r²SCAN's hole added 0.4 to 1.0 eV at a hydroxyl, and took 0.3 to 1.0 eV from a metal with trapped electrons, 0.2 ± 0.1 from a hydride's metal and 0.1 ± 0.2 from an O beside a vacancy. Beside a charged defect that was alone, with no free carriers, the shifts would be roughly 0.2 eV higher for each positive charge and lower for each negative one, which can be 100% of them, and that isn't added. The few drawn atoms leave the zero of the shifts with a hole unsure by about 0.04 eV, or 8% of a shift of 0.5 eV. In five defects' cells, a cutoff of 600 eV or four k-points moved r²SCAN's shifts by at most 0.01 eV, or 2% of their mean size. Between gases, such shifts were within about 5% of those of PySCF with all electrons, though each metal had only two or three gases. No larger cell was tried, and no second code has repeated a film.", "lab_check": "Against hydroxyls' measured O 1s shifts in eight crystalline hydroxides and oxyhydroxides, r²SCAN's were 14% (0.16 eV) off on average, mostly too small, which passes our bar of 25%. LAK's and HSE06's were 12% off. In amorphous InGaZnO₄, ZnGa₂O₄ and ZnAl₂O₄, seven separations of O 1s from a metal's line, less the same in that metal's own oxide, were 92% (0.23 eV) off in r²SCAN, which misses that bar, though the sources themselves scatter by 0.1 to 0.3 eV. The shifts of metal–metal bonds in GaSe and InSe had the right sign and were 33% too small, but are too few for a test. No shift at a vacancy or a hydride was checked.", "series": "XPS shifts: added H atoms in amorphous In–Zn oxide (In:Zn = 1:3)", "cell": {"name": "cell 2, site 113", "atoms_with_no_defect": "In18 Zn54 O81", "side_Å": 12.27, "film's_density_g/cm³": 6.03}, "charge": "−1", "hydrogen_is": "H on metal", "atoms_within_4_Å_of_the_defect_or_described_below,_by_their_numbers_in_this_cell,_xyz_in_Å": "H 153: 0.00 0.00 0.00; Zn 44: -0.32 -0.95 1.46; Zn 70: -0.93 -1.06 -1.27; In 11: -0.51 1.93 -0.64; O 125: -2.04 0.53 -1.33; O 81: 2.24 -0.64 -1.00; O 85: 1.03 2.23 0.80; O 140: -0.77 -2.49 0.21; O 136: -2.08 -0.24 1.87; O 107: 1.56 -0.48 2.30; Zn 38: 2.56 -1.23 0.75; Zn 42: 0.77 1.40 2.49; O 124: 0.33 -1.06 -2.92; O 77: -2.16 2.43 0.62; O 113: 0.28 2.18 -2.59; In 6: -3.38 0.46 0.37; Zn 47: 1.06 0.64 -3.45; Zn 27: 3.21 0.84 -1.59; In 7: 2.06 -2.22 -2.35; O 131: -0.43 -2.30 3.13; O 99: -2.11 -2.37 -2.38; Zn 23: 3.00 2.42 1.02", "about_this_form": ["This form came from a search for H on metal, which usually isn't the lowest at this charge: in r²SCAN a hydroxyl beside a metal–metal bond is often lower."], "atoms": [{"line": "O 1s of atom 125", "is": "the most changed O within 4 Å", "neighbours_(and_how_many_O_each_metal_has)": "Zn at 1.95 Å (4 O), Zn at 1.97 Å (4 O), In at 2.17 Å (6 O), In at 2.19 Å (5 O)", "from_the_defect_Å": 2.5, "in_the_perfect_film": "Zn at 1.90 Å (4 O), Zn at 2.04 Å (4 O), In at 2.14 Å (5 O), In at 2.19 Å (6 O)", "moved_from_there_Å": 0.17, "initial-state_shift_in_r²SCAN_eV": -0.41, "of_which_the_change_from_the_perfect_film_eV": -0.49, "shift_with_the_hole_eV": {"r²SCAN": -0.37, "LAK": -0.4, "HSE06": -0.4}}, {"line": "Zn 2p of atom 44", "is": "the nearest metal to an H on metal", "neighbours": "O at 1.93, 2.04, 2.12 and 2.15 Å; H at 1.77 Å; nearest metal Zn at 2.66 Å", "from_the_defect_Å": 1.77, "in_the_perfect_film": "O at 1.89, 1.98, 2.00 and 2.03 Å; nearest metal Zn at 2.61 Å", "moved_from_there_Å": 0.18, "initial-state_shift_in_r²SCAN_eV": 0.16, "of_which_the_change_from_the_perfect_film_eV": 0.07, "shift_with_the_hole_eV": {"r²SCAN": -0.09, "LAK": -0.1, "HSE06": -0.14}}], "other_atoms_within_4_Å": {"columns": "the atom (and its neighbours), its distance from the defect in Å, its initial-state shift in r²SCAN, and the change in that from the perfect film, in eV", "rows": ["Zn 70 (4 O and 1 H, was 4 O) 1.90 -0.01 -0.06", "In 11 (5 O and 1 H, was 5 O) 2.10 -0.05 -0.01", "O 81 (InZn2) 2.54 -0.38 -0.24", "O 85 (InZn3) 2.58 -0.10 -0.07", "O 140 (Zn4) 2.62 -0.45 -0.38", "O 136 (InZn2) 2.80 -0.69 -0.15", "O 107 (In2Zn3) 2.82 0.23 -0.02", "Zn 38 (4 O) 2.94 -0.10 0.02", "Zn 42 (4 O) 2.96 0.42 0.14", "O 124 (In2Zn2) 3.13 0.11 -0.04", "O 77 (In3Zn) 3.31 -0.36 0.00", "O 113 (In2Zn2) 3.39 -0.21 -0.01", "In 6 (6 O) 3.43 -0.21 -0.10", "Zn 47 (4 O) 3.67 0.12 0.04", "Zn 27 (4 O) 3.68 0.21 -0.04", "In 7 (5 O) 3.83 -0.21 -0.07", "O 131 (InZn3) 3.91 -0.12 -0.07", "O 99 (In2Zn2) 3.97 -0.11 -0.06", "Zn 23 (5 O) 3.99 -0.01 0.06"]}, "initial-state_shifts_in_r²SCAN_of_the_cell's_81_O": {"mean_change_from_the_perfect_film_of_the_11_within_4_Å_eV": -0.14, "greatest_eV": {"here": 0.59, "at_the_same_sites_in_the_perfect_film": 0.61}, "number_over_+0.8_eV": {"here": 0, "at_the_same_sites_in_the_perfect_film": 0}}, "rough_addition_to_the_shifts_beside_the_defect_if_it_were_alone,_with_no_background_or_free_carriers,_as_a_point_charge_in_the_film's_calculated_static_permittivity_eV": -0.2, "mean_seconds_for_one_hole_on_16_vCPUs,_with_the_last_two_starting_from_r²SCAN's_orbitals": {"the start in PBEsol": 158, "r²SCAN": 281, "LAK": 479, "HSE06": 1706}, "run_times": ["r²SCAN ground state, with core levels and field gradients, in VASP, 2 runs (153 to 154 atoms): 330 to 415 s each on 16 vCPUs (Intel Xeon).", "single points with a core hole in r²SCAN, then LAK, then HSE06, in VASP, 2 runs (154 atoms): 2,286 to 2,966 s each on 16 vCPUs (AMD EPYC).", "LAK ground state, with core levels and field gradients, in VASP (154 atoms): 568 s on 16 vCPUs (AMD EPYC).", "HSE06 ground state, with core levels and field gradients, in VASP (154 atoms): 2,218 s on 16 vCPUs (AMD EPYC)."]}